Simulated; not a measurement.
{"formula": "Zn3Ti2O7", "space_group": "Cmc2_1", "property": "Seebeck coefficient against doping and temperature", "of": {"carriers": "holes"}, "method": {"name": "Boltzmann equation at a constant relaxation time, on r²SCAN's bands with spin–orbit coupling", "program": "The DFT code and BoltzTraP2 26.3.1", "known_error": "In our only tests with gaps over 1 eV in r²SCAN, on three oxides and TiCoSb, whose gaps reach 2.2 eV, it fell short of all 14 measured coefficients, typically by a third. Our checks add no k-points between the lines that a note describes, so a value can occasionally be off by several times what they show, above all where many bands cross near an edge, as in a supercell."}, "notes": ["Each mass is that of one parabolic band with as many holes and the same conductivity or Seebeck coefficient.", "The values without an axis are for grains of all orientations side by side.", "While one sign of carrier conducts, the coefficient depends on how the relaxation time changes with energy, and not on its length. The second set of values has scattering in proportion to the density of states, which in doped crystals missed measurements by more, nearly always falling short, and sometimes had the wrong sign.", "Doping only moves the Fermi level in the static crystal's bands, which is crude at 10²¹ per cm³. Phonon drag and polarons are left out, and whether the crystal can be so doped or so heated isn't calculated.", "The remaining notes are on the crystal's structure and ground state.", "The gap in r²SCAN is typically 20 to 30% too narrow, by our tests."], "caution": "Some of these results are doubtful; see the notes after them.", "values": {"net_doping_per_cm3": [1e+18, 1e+19, 1e+20, 1e+21], "seebeck_coefficient_microvolt_per_K": {"300 K": [698, 500, 308, 155], "600 K": [835, 637, 439, 252], "900 K": [889, 691, 493, 298]}, "seebeck_coefficient_with_scattering_by_density_of_states_microvolt_per_K": {"300 K": [602, 404, 210, 49], "600 K": [736, 537, 341, 160], "900 K": [814, 615, 418, 228]}, "seebeck_coefficient_by_axis_microvolt_per_K": {"a": {"300 K": [672, 474, 282, 139], "600 K": [812, 614, 417, 231], "900 K": [865, 667, 469, 274]}, "b": {"300 K": [707, 509, 316, 159], "600 K": [857, 659, 462, 276], "900 K": [913, 715, 517, 322]}, "c": {"300 K": [718, 521, 328, 164], "600 K": [841, 643, 445, 255], "900 K": [892, 694, 496, 300]}}, "conductivity_over_relaxation_time_1e18_per_ohm_m_s": {"300 K": [0.0072, 0.072, 0.69, 5.2], "600 K": [0.0042, 0.042, 0.42, 3.8], "900 K": [0.0033, 0.033, 0.33, 3.2]}, "conductivity_over_relaxation_time_by_axis_1e18_per_ohm_m_s": {"a": {"300 K": [0.0086, 0.086, 0.8, 5.2], "600 K": [0.0041, 0.041, 0.41, 3.6], "900 K": [0.0029, 0.029, 0.29, 2.7]}, "b": {"300 K": [0.004, 0.04, 0.39, 3.0], "600 K": [0.0026, 0.026, 0.26, 2.5], "900 K": [0.0023, 0.023, 0.23, 2.3]}, "c": {"300 K": [0.009, 0.09, 0.88, 7.4], "600 K": [0.0058, 0.058, 0.58, 5.4], "900 K": [0.0047, 0.047, 0.46, 4.5]}}, "fermi_level_below_the_valence_band_top_eV": {"300 K": [-0.14, -0.08, -0.02, 0.05], "600 K": [-0.37, -0.25, -0.13, -0.01], "900 K": [-0.62, -0.44, -0.26, -0.08]}, "conductivity_mass_in_electron_masses": {"300 K": [3.9, 3.9, 4.1, 5.4], "600 K": [6.7, 6.7, 6.8, 7.3], "900 K": [8.5, 8.6, 8.6, 8.9]}, "seebeck_mass_in_electron_masses": {"300 K": [4.9, 4.9, 5.0, 6.4], "600 K": [7.0, 7.0, 7.1, 7.4], "900 K": [7.1, 7.1, 7.1, 7.2]}, "highest_power_factor_over_relaxation_time_1e10_W_per_m_K2_s": {"300 K": 12, "600 K": 24, "900 K": 28}, "doping_at_that_power_factor_per_cm3": {"300 K": 1e+21, "600 K": 1e+21, "900 K": 1e+21}, "seebeck_coefficient_at_that_power_factor_microvolt_per_K": {"300 K": 155, "600 K": 252, "900 K": 298}, "gap_of_these_bands_eV": 2.95}, "structure": {"cell": {"a": 18.09, "b": 5.168, "c": 5.225}, "sites": [["Zn", "4a", 0, 0.2442, 0], ["Zn", "8b", 0.1991, 0.2717, 0.0772], ["Ti", "8b", 0.1037, 0.2527, 0.5421], ["O", "4a", 0, 0.1319, 0.5875], ["O", "8b", 0.0779, 0.4283, 0.2042], ["O", "8b", 0.1299, 0.0777, 0.8441], ["O", "8b", 0.2046, 0.3588, 0.4567]], "relaxed_in": "r²SCAN", "starting_structure": "a calculated one from the Alexandria database"}, "ground_state": {"method": "r²SCAN", "program": "dft", "energy_above_hull_meV_per_atom": 68, "magnetic_order": "none"}, "notes_on_the_results": {"notes": ["The bands have a gap of 2.95 eV, against a gap of 2.96 eV without spin–orbit coupling.", "Within 0.3 eV of their top, the valence bands have maxima at a point near k = (1, 0.44, 0) (2 valleys), at the zone-boundary point k = (1, 0, 0.5) (one valley, 0.08 eV lower), at the zone-boundary point k = (1, 0, 0.5) (one valley, 0.09 eV lower), at Γ (one valley, 0.10 eV lower) and further off at other points. Here k is in the reciprocal axes of the conventional cell. Valleys with a barrier of under 15 meV between them count as one. Where two bands cross, the interpolation can make the crossing look like a valley.", "The sums count the calculated bands' states within 1.2 eV of the band edges, with BoltzTraP2's limit on the Fermi function's argument (fd._FD_XMAX) set to 60. For the second set, our script finds the mean squared velocity at each energy in bins of 0.005 meV, on up to eight randomly shifted k-meshes.", "BoltzTraP2 interpolated the bands from 426 k-points that symmetry leaves distinct, and misses further points near the edges by about 1 meV. The crystal's lattice planes lie up to 9.0 Å apart, so each k-point near a band edge was put on a line of 16 across the zone, at right angles to those planes. As a check, the sums were repeated with lines of half as many, and with a Fourier series that is smoother from one line to the next, each time with other random shifts. That changes the given tables of Seebeck coefficients and conductivities by 3% or less, with a coefficient's size taken as at least 86 μV/K and at most 500.", "The highest power factor is sought among the dopings of 10¹⁷ to 10²¹ per cm³ that give the coefficient the carriers' own sign, and leave the Fermi level within 0.5 eV of the gap. At 300, 600 and 900 K it is still rising at one of those limits."]}, "run_times": {"this_property": ["r²SCAN+SOC single point with band energies, 2 runs (24 atoms, 36 k-points): 36 s (bands at 42 k-points) and 71 s (bands at 113 k-points) on 16 vCPUs (AMD EPYC).", "r²SCAN+SOC single point with band energies, 2 runs (24 atoms, 36 k-points): 92 s (bands at 158 k-points) and 3.1 min (bands at 159 k-points) on 16 vCPUs (Intel Xeon).", "BoltzTraP2, band interpolation and Boltzmann transport, 3 runs (24 atoms, 52 bands): from 45 s (220 irreducible k-points) to 60 s (426 irreducible k-points) on 4 vCPUs (Intel Xeon), summing to 2.6 min.", "BoltzTraP2, band interpolation and search for valleys (24 atoms, 52 bands, 115 irreducible k-points): 5 s on 4 vCPUs (Intel Xeon).", "Together these used 1.9 vCPU-hours."]}}